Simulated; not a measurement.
{"formula": "Ag2GaAlO4", "space_group": "P-3m1", "property": "thermal expansion", "method": {"name": "the quasi-harmonic approximation to first order (Grüneisen's relation), by finite displacements in r²SCAN", "program": "The DFT code for the forces and stresses, with our own scripts for the phonons and their sums", "known_error": "In our test of r²SCAN on 31 insulators without moments, mostly simple and all bonded in three dimensions, the mean coefficient near 300 K was typically 9% from the measured one, and nine in ten were within 20%, while the seven whose axes were compared, all uniaxial, were typically 1 × 10⁻⁶/K off along an axis and 4 at worst, which a crystal that expands more may exceed."}, "notes": ["The phonons are frozen waves at 2 special wavevectors, in supercells of up to 32 atoms, with the crystal pulled and pushed by up to 0.8%.", "The modes and the stiffness are kept as at 0 K, so above 300 K a real crystal's coefficient usually rises further than these do.", "The full quasi-harmonic approximation, which lets the crystal soften as it swells and here, as a simplification, takes each frequency as a straight line in the strain, tends to overshoot in insulators.", "The listed modes are at the volume of 0 K, and their Grüneisen parameters are for pressure from all sides. A single mode's is less sure than a group's, above all at a low frequency.", "Left out are defects, melting and other changes of phase, and any anharmonicity beyond the modes' shift with strain.", "A mean coefficient is over the directions, and at one temperature unless a range is named. The bulk moduli are Reuss's bound. Those at 0 and 300 K are the static lattice's at those temperatures' volumes, so they have only the softening that comes from swelling. The modes are grouped by frequency, and their Grüneisen parameters are weighted by heat capacity. Those, the thermal pressures and any compliances are at the volume of 0 K with zero-point motion, and the mean coefficient is the thermal pressure over three times the modulus there.", "Wavevectors q are in the reciprocal axes of the conventional cell.", "The remaining notes are on the crystal's structure and ground state.", "r²SCAN puts Cu's and Ag's filled d levels too high, so such a compound's gap is typically 0.8 to 1.5 eV too narrow, and can close."], "structure": {"cell": {"a": 2.931, "c": 12.349}, "sites": [["Ag", "2d", "1/3", "2/3", 0.253], ["Ga", "1a", 0, 0, 0], ["Al", "1b", 0, 0, 0.5], ["O", "2d", "1/3", "2/3", 0.0827], ["O", "2d", "1/3", "2/3", 0.4238]], "relaxed_in": "r²SCAN", "starting_structure": "a calculated one from the Open Quantum Materials Database"}, "values": {"mean_linear_expansion_at_300_K_1e-6_per_K": 8.1, "expansion_by_axis_at_300_K_1e-6_per_K": {"a": 9.8, "b": 9.8, "c": 4.7}, "thermal_pressure_by_axis_at_300_K_MPa_per_K": {"a": 4.0, "b": 4.0, "c": 3.6}, "compliances_at_0_K_per_TPa": {"S11 + S12": 2.89, "S13": -0.45, "S33": 2.29}, "mean_linear_expansion_by_temperature_1e-6_per_K": {"100 K": 3.3, "200 K": 6.4, "300 K": 8.1, "400 K": 9.0, "500 K": 9.5, "700 K": 10.0, "1000 K": 10.2, "1300 K": 10.4}, "mean_linear_expansion_from_300_to_1000_K_1e-6_per_K": 9.7, "fully_quasi_harmonic_expansion_at_300_K_1e-6_per_K": 8.4, "mean_gruneisen_parameter_at_300_K": 1.41, "mean_frequency_by_third_of_the_modes_cm-1": {"lowest": 131, "middle": 366, "highest": 563}, "gruneisen_parameter_by_third_of_the_modes": {"lowest": 1.4, "middle": 1.5, "highest": 1.4}, "part_of_mean_expansion_by_third_of_the_modes_1e-6_per_K": {"lowest": 3.4, "middle": 2.8, "highest": 1.9}, "thermal_pressure_at_300_K_MPa_per_K": 3.9, "zero_point_swelling_percent_of_volume": 0.79, "volume_at_300_K_Å3_per_atom": 11.62, "density_at_300_K_g_per_cm3": 6.72, "static_bulk_modulus_GPa": 164, "bulk_modulus_at_0_K_GPa": 159, "bulk_modulus_at_300_K_GPa": 157, "heat_capacity_at_constant_pressure_at_300_K_J_per_K_mol_atoms": 19.4, "specific_heat_at_300_K_J_per_g_K": 0.411, "calculated_wavevectors": [{"at": "q = (1/4, 0, 0)", "percent_of_zone": 50.0, "modes_as_cm-1_and_gruneisen_parameter": [[71, 1.1], [75, -0.1], [76, 0.6], [108, 2.2], [110, 2.2], [141, 0.6], [168, 1.4], [205, 1.09], [213, 1.35], [251, 1.2], [309, 1.66], [334, 1.2], [355, 1.55], [393, 1.4], [430, 1.39], [431, 1.77], [440, 1.76], [467, 1.87], [511, 1.38], [563, 1.26], [574, 1.28], [616, 1.27], [655, 1.16], [697, 1.09]]}, {"at": "q = (1/4, 1/4, 0)", "percent_of_zone": 50.0, "modes_as_cm-1_and_gruneisen_parameter": [[103, 2.0], [105, 1.9], [125, 1.7], [131, 2.5], [132, 1.6], [159, 1.3], [179, 1.09], [244, 0.99], [298, 1.35], [316, 1.24], [366, 0.77], [411, 1.89], [415, 1.92], [428, 1.96], [434, 1.86], [438, 1.42], [457, 1.86], [475, 0.93], [537, 1.21], [561, 1.53], [580, 1.21], [610, 1.28], [615, 1.13], [653, 1.07]]}]}, "ground_state": {"method": "r²SCAN", "program": "dft", "energy_above_hull_meV_per_atom": 8, "magnetic_order": "none"}, "notes_on_the_results": {"notes": ["As a check, a set that samples the zone more coarsely (one special wavevector, in a supercell of 16 atoms) gives a mean coefficient of 8.2 × 10⁻⁶/K and a mean Grüneisen parameter of 1.44, both at 300 K. Along an axis the two sets' coefficients differ by up to 0.2 × 10⁻⁶/K. Both sets were chosen by the learned potentials PET-OMAD and PET-MAD, which give 9.0 and 8.7 × 10⁻⁶/K for the mean coefficient at 300 K, on structures that the potentials relaxed and DFT didn't.", "In the coarser set of wavevectors, the Grüneisen parameters of the groups of modes differ by up to 0.08, and their mean frequencies by up to 7%.", "Modes with a negative Grüneisen parameter cancel under 1% of what the rest adds to the mean coefficient. In the coarser set that share is 0%.", "In DFT the crystal has no imaginary mode at the wavevectors that were calculated for these numbers, near the volume that zero-point motion gives it. It is stable throughout the zone in the learned potentials PET-OMAD, PET-MAD and PET-OMat, on structures that the potentials relaxed and DFT didn't.", "A separate calculation of its harmonic spectrum, by frozen waves, found no imaginary mode at its own wavevectors."]}, "run_times": {"this_property": ["The learned potential PET-OMAD, relaxation, and quasi-harmonic phonons in supercells (8-atom unit cell): 2.6 min on 4 vCPUs (AMD EPYC).", "The learned potential PET-MAD, relaxation, and quasi-harmonic phonons in supercells (8-atom unit cell): 2.2 min on 4 vCPUs (AMD EPYC).", "The learned potential PET-OMat, relaxation, and quasi-harmonic phonons in supercells (8-atom unit cell): 2.0 min on 4 vCPUs (AMD EPYC).", "r²SCAN single point, 16 runs (8 atoms, 324 k-points): 6 to 9 s each on 4 vCPUs (AMD EPYC), summing to 2.0 min.", "r²SCAN single point, 40 runs (16 atoms, 120 k-points): 8 to 15 s each on 16 vCPUs (AMD EPYC), summing to 7.0 min.", "r²SCAN single point, 64 runs (32 atoms): from 87 s (64 k-points) to 10 min (60 k-points) on 4 vCPUs (Intel Xeon), summing to 3.6 h.", "Together these used 17 vCPU-hours."]}}